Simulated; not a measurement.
{"formula": "MgPdSn", "space_group": "F-43m", "property": "optical response and colour of a metal", "method": {"name": "r²SCAN", "program": "dft", "known_error": "In our tests on 21 metals, its reflectance near 633 nm missed the measured one by 4 percentage points in the median, but by 19 to 28 in copper, TiN and AuAl₂, and in an earlier test by 38 in VN."}, "notes": ["The spectrum is that of independent particles, without local fields or spin–orbit coupling. The free electrons' damping isn't calculated, but taken as 0.1 eV. The transitions between bands are smeared by 0.1 eV, and their lifetimes, which would smooth peaks and dips, are left out.", "A reflectance is a flat surface's at normal incidence, and the colour is that of its mirror reflection in daylight. They and ε are means over polarisations. The film is free-standing and has that mean ε, and the sunlight is AM1.5G. The sphere is far smaller than the wavelength, and a value for a range is a mean over photon energy. The dip is the lowest clear local minimum from 390 to 750 nm, and its place is only rough.", "The lowest plasmon is taken as the first energy at which ε₁ rises through zero with an ε₂ under 2, or under 5 if that zero is sharp. The strongest peak of energy loss can lie far higher."], "values": {"unscreened_plasma_energy_of_free_electrons_eV": 7.57, "lowest_plasmon_eV": 2.72, "interband_onset_eV": null, "width_of_clear_window_above_plasmon_eV": 0.0, "reflectance_percent": {"450 nm": 14, "550 nm": 85, "633 nm": 89, "650 nm": 90}, "permittivity_at_633_nm": {"ε1": -12, "ε2": 2.8}, "dip_in_reflectance": {"wavelength_nm": 440, "reflectance_percent": 12}, "interband_ε2": {"0.5 eV": 49, "0.75 eV": 32, "1 eV": 17, "1.25 eV": 7.2, "1.5 eV": 4.1, "2 eV": 1.9, "3 eV": 3.3, "5 eV": 5.2}, "plasmonic_quality_−ε1/ε2_at_633_nm": 4.4, "colour_CIELAB": {"L*": 93, "a*": -14, "b*": 56, "C*": 58}, "sunlight_absorbed_by_an_opaque_piece_percent": 20, "daylight_through_a_10_nm_film_percent": 68, "absorption_of_a_small_sphere_in_water_um2_per_um3": {"400 to 700 nm": 41, "700 to 1350 nm": 1.4}, "mean_interband_ε2_from_800_to_2500_nm": 20}, "structure": {"cell": {"a": 6.3}, "sites": [["Mg", "4a", 0, 0, 0], ["Pd", "4c", 0.25, 0.25, 0.25], ["Sn", "4b", 0.5, 0.5, 0.5]], "relaxed_in": "r²SCAN", "starting_structure": "a calculated one, made by putting other elements into a structure from the Materials Project or the Crystallography Open Database and relaxing it with the learned potential PET-OMat"}, "ground_state": {"method": "r²SCAN", "program": "dft", "energy_above_hull_meV_per_atom": 0, "magnetic_order": "none"}, "notes_on_the_results": {"notes": ["With the transitions between bands, the lowest plasmon lies at 2.72 eV, where the mean ε₁ rises through zero and ε₂, with the free electrons' part, is 1.7.", "Up to 8 eV, the mean ε₂ of the transitions between bands has local peaks of 51 at 0.6 eV and 15 at 3.6 eV. It is already over 1 at 0.3 eV, the lowest energy that is looked at, so no onset is given. It is over 1 at the plasmon, so no clear window, in which it would stay under 1, opens there.", "Between 0.5 and 5 eV, a small sphere of it in water absorbs with its most prominent peak at 2.48 eV, where its cross-section for each volume is 175 μm² per μm³ and ε is −3.5 + 1.5i. The sphere's plasmon needs ε₁ near −3.5 and a small ε₂."]}, "run_times": {"this_property": ["r²SCAN single point with independent-particle optics (3 atoms, 1,024 k-points, 24 empty bands, k·p interpolation between the k-points): 27 s on 4 vCPUs (AMD EPYC)."]}}